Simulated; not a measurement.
{"formula": "NdN", "space_group": "Fm-3m", "property": "relaxed structure and ground state", "method": {"name": "PBE", "program": "VASP 6.6.1", "in_general": "The crystal is relaxed with density functional theory in VASP, a plane-wave PAW code, using PBE, a GGA functional, with spin. DFT starts from a learned potential's guess (PET-MAD or PET-OMat) where that lies near the starting structure, and from the starting structure too where the guess goes far. A few collinear magnetic orders are tried wherever a moment survives, and the relaxation keeps the starting symmetry unless such an order lowers it. All this is at 0 K, for perfectly ordered crystals, without zero-point energy, spin–orbit coupling, a Hubbard U or long-range dispersion forces. VASP gives the energies, forces and stresses, and our own optimiser moves the atoms and the cell, with the stress corrected for the finite cutoff.", "caveats": ["Holding 4f in the core can leave false steps in formation energy against La and Lu, which keep it in the valence. We haven't measured them in PBE. A frozen 4f shell overstates the lanthanides' contraction. In our r²SCAN tests against measured cells, insulators' volumes were typically 2% too large with Pr or Nd and 1 to 2% too small with Dy to Tm, against 0.5% too large with Y, La or Lu.", "Our PAW files hold the 4f electrons of Nd in the core, as those of a trivalent ion, so its 4f moments and levels are left out unless a method treats that shell by name."]}, "notes": ["Nd is calculated as trivalent, with its 4f electrons held in the core, so their moment and levels are left out.", "Holding 4f in the core can leave false steps in formation energy against La and Lu, which keep it in the valence. We haven't measured them in PBE. A frozen 4f shell overstates the lanthanides' contraction. In our r²SCAN tests against measured cells, insulators' volumes were typically 2% too large with Pr or Nd and 1 to 2% too small with Dy to Tm, against 0.5% too large with Y, La or Lu."], "values": {"volume_Å3_per_atom": 17.21, "density_g_per_cm3": 7.63, "formation_energy_eV_per_atom": -1.337, "band_gap_eV": 0.0, "magnetic_order_without_4f_moments": "none"}, "structure": {"cell": {"a": 5.164}, "sites": [["Nd", "4a", 0, 0, 0], ["N", "4b", 0.5, 0.5, 0.5]], "relaxed_in": "PBE", "starting_structure": "a measured one from the Crystallography Open Database", "before_relaxation": {"space_group": "Fm-3m", "cell": {"a": 5.132}, "sites": [["Nd", "4a", 0, 0, 0], ["N", "4b", 0.5, 0.5, 0.5]]}}, "measured": ["Measured at an unlisted temperature: a = 5.132 Å (Monatshefte für Chemie 111, 945, 1980; COD 1537963). The relaxed volume is 1.9% larger."], "notes_on_the_results": {"notes": ["Relaxed NdN: space group Fm-3m, 2 atoms in the primitive cell, 17.21 Å³ per atom, 7.63 g/cm³", "Neighbours: Nd has 6 N at 2.58 Å and 12 Nd at 3.65 Å [NdN₆ octahedron]. N has 6 Nd at 2.58 Å.", "Formation energy: −1.337 eV per atom, from double hcp Nd (space group P6_3/mmc) and N₂ molecules.", "Magnetism: no moments. No lower state came from starting with parallel spins. Nd's 4f moment is left out, since its 4f electrons are held in the core.", "Band gap (PBE): none, as the valence and conduction bands overlap, by at least 0.09 eV. The density of states at the Fermi level, averaged over about 0.1 eV, is 0.03 per eV per atom."]}, "run_times": {"this_calculation": ["VASP, PBE single point, 3 runs (2 atoms, light settings): from 5 s (5×5×5 k-mesh, spin-polarised) to 12 s (11×11×11 k-mesh, spin-polarised) on 16 vCPUs (AMD EPYC), summing to 24 s.", "The learned potential PET-OMat, finite-difference Hessian to precondition DFT's relaxation, 2 runs (2 atoms): 11 to 12 s each on 4 vCPUs (AMD EPYC).", "VASP, PBE relaxation, 2 runs (2 atoms, 2 steps): 15 s (11×11×11 k-mesh) and 16 s (15×15×15 k-mesh) on 16 vCPUs (AMD EPYC).", "VASP, PBE single point with band energies (2 atoms, 11×11×11 k-mesh, bands at 475 k-points): 22 s on 16 vCPUs (AMD EPYC).", "Together these used 22 vCPU-minutes."]}}